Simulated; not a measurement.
{"material": "amorphous Hf₀.₆Ga₀.₄O₁.₁N₀.₄₇ on 4H-SiC", "family": "amorphous insulators on GaN and silicon carbide", "design": {"channel": "4H-SiC", "host": "Hf", "guest": "Ga", "share": 0.4, "nitrogen": 0.3}, "what": "one periodic stack of amorphous Hf₀.₆Ga₀.₄O₁.₁N₀.₄₇ and 4H-SiC(0001), with two interfaces", "formula": "Ga16Hf24C120H24N22O51Si120", "method": "Quenched from the melt with the learned potential PET-MAD, and partly relaxed in r²SCAN with the channel's inner planes held. The barriers use this stack's line-up, HSE06 edges for the channel, and dielectric-dependent PBE0 edges for the vibrating glass. The channel is two mirrored halves, whose backs are capped with hydrogen and face each other across a gap.", "check_against_measurements": {"summary": "Barriers for holes were compared with 18 photoemission values from three groups, mostly of simple oxides on GaN. A change of insulator within one group's values was 0.63 eV off, against 1.03 eV for predicting no change, but among the metal oxides alone it was hardly better than predicting no change. Barriers for electrons failed the same check (1.6 eV off, no better than no change), and oxynitrides, the interface's own dipole and the other properties are unchecked.", "properties": {"barrier for holes": {"bar": "missed, with an error in a change of 0.63 eV, where 0.5 was allowed and predicting no change gives 1.03", "least_change_taken_as_resolved": "0.65 eV"}}, "failed": {"barrier for electrons": "an error in a change of 1.63 eV, against a bar of 0.50 and 1.60 for predicting no change"}}, "known_limit": "Against 12 measured cases on GaN and SiC, ten of this method's conduction edges were within about 0.8 eV, as often high as low. MgO's was about 3 eV too low, and that of an oxide of Al and Ti 1.5 eV too high. So a change in the barrier for electrons between insulators was no better than predicting none.", "caveats": ["By our own rule, a cell is partly crystallised if its cations' strongest Bragg peak is over half a perfect crystal's. Glassy ones have 0.15 to 0.4 of it, and some lie between.", "The hybrid's gaps of these glasses can miss those of real films by about 2 eV either way. Silica's is 9.9 eV against a measured 8.9 (Afanas'ev and Stesmans, 2000), and MgO's barriers on GaN are 2.3 eV for holes and 0.1 for electrons, against a measured 1.2 and 2.8 (Supardan and colleagues, 2019)."], "against_photoemission": "This very pair wasn't compared. In the check's HfO₂ on 4H-SiC, the insulator's conduction edge over the channel's valence edge is 0.23 eV above one group's measured value, and the barrier for holes is 0.57 eV above one group's measured value. Nitrogen moves the valence edge, and this design may miss by another amount.", "quench_ps": 13.8, "partly_crystallised": false, "strongest_bragg_peak_of_the_cations": 0.465, "barriers_ev": {"electrons": 0.274, "holes": 0.901}, "r2scan_gap_at_one_k_point_ev": 3.022, "largest_force_left_ev_angstrom": 0.087, "structure_from_learned_potential": {"lattice_angstrom": [[9.228, 5.328, 0.0], [-9.228, 5.328, 0.0], [0.0, 0.0, 43.548]], "sites_fractional": [["Si", 0.0056, 0.5011, 0.6308], ["Si", 0.1668, 0.8336, 0.6308], ["Si", 0.0007, 0.0027, 0.629], ["Si", 0.1704, 0.337, 0.6291], ["Si", 0.3361, 0.6703, 0.6299], ["Si", 0.3324, 0.165, 0.6298], ["Si", 0.5031, 0.5009, 0.6286], ["Si", 0.6693, 0.8353, 0.6289], ["Si", 0.5027, 0.0065, 0.6306], ["Si", 0.6698, 0.3338, 0.6279], ["Si", 0.8354, 0.6681, 0.6269], ["Si", 0.8353, 0.1694, 0.6291], ["C", 0.1684, 0.6683, 0.6157], ["C", 0.3325, 0.9995, 0.6152], ["C", 0.1681, 0.169, 0.6152], ["C", 0.3362, 0.503, 0.6151], ["C", 0.5018, 0.8368, 0.6159], ["C", 0.5007, 0.3317, 0.6151], ["C", 0.6686, 0.6679, 0.614], ["C", 0.8355, 0.0031, 0.6146], ["C", 0.6699, 0.1688, 0.6143], ["C", 0.8379, 0.5011, 0.6149], ["C", 0.0022, 0.8362, 0.6152], ["C", 0.0029, 0.3353, 0.6153], ["Si", 0.1669, 0.667, 0.572], ["Si", 0.333, 0.9996, 0.5719], ["Si", 0.1668, 0.167, 0.5716], ["Si", 0.3337, 0.5007, 0.5716], ["Si", 0.4999, 0.8339, 0.5721], ["Si", 0.4997, 0.3324, 0.5715], ["Si", 0.6667, 0.6669, 0.5711], ["Si", 0.8337, 0.0007, 0.5714], ["Si", 0.667, 0.1667, 0.5713], ["Si", 0.8345, 0.4999, 0.5713], ["Si", 0.0008, 0.8342, 0.5715], ["Si", 0.0004, 0.3338, 0.5717], ["C", 0.1667, 0.5, 0.5571], ["C", 0.3333, 0.8333, 0.5571], ["C", 0.1667, 1.0, 0.5571], ["C", 0.3333, 0.3333, 0.5571], ["C", 0.5, 0.6667, 0.5571], ["C", 0.5, 0.1667, 0.5571], ["C", 0.6667, 0.5, 0.5571], ["C", 0.8333, 0.8333, 0.5571], ["C", 0.6667, 1.0, 0.5571], ["C", 0.8333, 0.3333, 0.5571], ["C", 0.0, 0.6667, 0.5571], ["C", 0.0, 0.1667, 0.5571], ["Si", 0.1667, 0.5, 0.5137], ["Si", 0.3333, 0.8333, 0.5137], ["Si", 0.1667, 1.0, 0.5137], ["Si", 0.3333, 0.3333, 0.5137], ["Si", 0.5, 0.6667, 0.5137], ["Si", 0.5, 0.1667, 0.5137], ["Si", 0.6667, 0.5, 0.5137], ["Si", 0.8333, 0.8333, 0.5137], ["Si", 0.6667, 1.0, 0.5137], ["Si", 0.8333, 0.3333, 0.5137], ["Si", 0.0, 0.6667, 0.5137], ["Si", 0.0, 0.1667, 0.5137], ["C", 0.1667, 0.6667, 0.4992], ["C", 0.3333, 0.0, 0.4992], ["C", 0.1667, 0.1667, 0.4992], ["C", 0.3333, 0.5, 0.4992], ["C", 0.5, 0.8333, 0.4992], ["C", 0.5, 0.3333, 0.4992], ["C", 0.6667, 0.6667, 0.4992], ["C", 0.8333, 0.0, 0.4992], ["C", 0.6667, 0.1667, 0.4992], ["C", 0.8333, 0.5, 0.4992], ["C", 0.0, 0.8333, 0.4992], ["C", 0.0, 0.3333, 0.4992], ["Si", 0.1667, 0.6667, 0.4558], ["Si", 0.3333, 0.0, 0.4558], ["Si", 0.1667, 0.1667, 0.4558], ["Si", 0.3333, 0.5, 0.4558], ["Si", 0.5, 0.8333, 0.4558], ["Si", 0.5, 0.3333, 0.4558], ["Si", 0.6667, 0.6667, 0.4558], ["Si", 0.8333, 0.0, 0.4558], ["Si", 0.6667, 0.1667, 0.4558], ["Si", 0.8333, 0.5, 0.4558], ["Si", 0.0, 0.8333, 0.4558], ["Si", 0.0, 0.3333, 0.4558], ["C", 1.0, 0.5, 0.4415], ["C", 0.1667, 0.8333, 0.4415], ["C", 0.0, 0.0, 0.4415], ["C", 0.1667, 0.3333, 0.4415], ["C", 0.3333, 0.6667, 0.4415], ["C", 0.3333, 0.1667, 0.4415], ["C", 0.5, 0.5, 0.4415], ["C", 0.6667, 0.8333, 0.4415], ["C", 0.5, 1.0, 0.4415], ["C", 0.6667, 0.3333, 0.4415], ["C", 0.8333, 0.6667, 0.4415], ["C", 0.8333, 0.1667, 0.4415], ["Si", 1.0, 0.5, 0.398], ["Si", 0.1667, 0.8333, 0.398], ["Si", 0.0, 0.0, 0.398], ["Si", 0.1667, 0.3333, 0.398], ["Si", 0.3333, 0.6667, 0.398], ["Si", 0.3333, 0.1667, 0.398], ["Si", 0.5, 0.5, 0.398], ["Si", 0.6667, 0.8333, 0.398], ["Si", 0.5, 1.0, 0.398], ["Si", 0.6667, 0.3333, 0.398], ["Si", 0.8333, 0.6667, 0.398], ["Si", 0.8333, 0.1667, 0.398], ["C", 0.1667, 0.6667, 0.3835], ["C", 0.3333, 0.0, 0.3835], ["C", 0.1667, 0.1667, 0.3835], ["C", 0.3333, 0.5, 0.3835], ["C", 0.5, 0.8333, 0.3835], ["C", 0.5, 0.3333, 0.3835], ["C", 0.6667, 0.6667, 0.3835], ["C", 0.8333, 0.0, 0.3835], ["C", 0.6667, 0.1667, 0.3835], ["C", 0.8333, 0.5, 0.3835], ["C", 0.0, 0.8333, 0.3835], ["C", 0.0, 0.3333, 0.3835], ["H", 0.1667, 0.6667, 0.359], ["H", 0.3333, 0.0, 0.359], ["H", 0.1667, 0.1667, 0.359], ["H", 0.3333, 0.5, 0.359], ["H", 0.5, 0.8333, 0.359], ["H", 0.5, 0.3333, 0.359], ["H", 0.6667, 0.6667, 0.359], ["H", 0.8333, 0.0, 0.359], ["H", 0.6667, 0.1667, 0.359], ["H", 0.8333, 0.5, 0.359], ["H", 0.0, 0.8333, 0.359], ["H", 0.0, 0.3333, 0.359], ["Si", 0.003, 0.5031, 0.0004], ["Si", 0.1691, 0.8427, 0.9971], ["Si", 0.9956, 0.0012, 0.9994], ["Si", 0.1664, 0.3362, 0.0015], ["Si", 0.3293, 0.6715, 0.0012], ["Si", 0.3332, 0.1739, 0.9983], ["Si", 0.4999, 0.5079, 0.9982], ["Si", 0.6621, 0.8351, 0.001], ["Si", 0.5023, 0.006, 0.9995], ["Si", 0.6716, 0.3449, 0.0003], ["Si", 0.8364, 0.6722, 0.0006], ["Si", 0.8346, 0.1692, 0.9997], ["C", 0.1648, 0.6739, 0.0141], ["C", 0.3342, 0.0062, 0.0128], ["C", 0.1651, 0.1667, 0.014], ["C", 0.3344, 0.5058, 0.0146], ["C", 0.4973, 0.8378, 0.0149], ["C", 0.5005, 0.3399, 0.0133], ["C", 0.6674, 0.6695, 0.0141], ["C", 0.8314, 0.0025, 0.0145], ["C", 0.6694, 0.1738, 0.0134], ["C", 0.8372, 0.5061, 0.0144], ["C", 0.0025, 0.8385, 0.0135], ["C", 0.9985, 0.3352, 0.0149], ["Si", 0.1662, 0.6685, 0.0577], ["Si", 0.333, 0.0009, 0.057], ["Si", 0.1665, 0.166, 0.0576], ["Si", 0.3341, 0.5011, 0.0578], ["Si", 0.4993, 0.8342, 0.058], ["Si", 0.4996, 0.3344, 0.0573], ["Si", 0.6664, 0.6666, 0.0577], ["Si", 0.8334, 0.0007, 0.0579], ["Si", 0.6672, 0.1679, 0.0575], ["Si", 0.8339, 0.5009, 0.058], ["Si", 0.001, 0.8345, 0.0575], ["Si", 0.9994, 0.3333, 0.058], ["C", 0.1667, 0.5, 0.0721], ["C", 0.3333, 0.8333, 0.0721], ["C", 0.1667, 1.0, 0.0721], ["C", 0.3333, 0.3333, 0.0721], ["C", 0.5, 0.6667, 0.0721], ["C", 0.5, 0.1667, 0.0721], ["C", 0.6667, 0.5, 0.0721], ["C", 0.8333, 0.8333, 0.0721], ["C", 0.6667, 1.0, 0.0721], ["C", 0.8333, 0.3333, 0.0721], ["C", 0.0, 0.6667, 0.0721], ["C", 0.0, 0.1667, 0.0721], ["Si", 0.1667, 0.5, 0.1156], ["Si", 0.3333, 0.8333, 0.1156], ["Si", 0.1667, 1.0, 0.1156], ["Si", 0.3333, 0.3333, 0.1156], ["Si", 0.5, 0.6667, 0.1156], ["Si", 0.5, 0.1667, 0.1156], ["Si", 0.6667, 0.5, 0.1156], ["Si", 0.8333, 0.8333, 0.1156], ["Si", 0.6667, 1.0, 0.1156], ["Si", 0.8333, 0.3333, 0.1156], ["Si", 0.0, 0.6667, 0.1156], ["Si", 0.0, 0.1667, 0.1156], ["C", 0.1667, 0.6667, 0.1301], ["C", 0.3333, 0.0, 0.1301], ["C", 0.1667, 0.1667, 0.1301], ["C", 0.3333, 0.5, 0.1301], ["C", 0.5, 0.8333, 0.1301], ["C", 0.5, 0.3333, 0.1301], ["C", 0.6667, 0.6667, 0.1301], ["C", 0.8333, 0.0, 0.1301], ["C", 0.6667, 0.1667, 0.1301], ["C", 0.8333, 0.5, 0.1301], ["C", 0.0, 0.8333, 0.1301], ["C", 0.0, 0.3333, 0.1301], ["Si", 0.1667, 0.6667, 0.1735], ["Si", 0.3333, 0.0, 0.1735], ["Si", 0.1667, 0.1667, 0.1735], ["Si", 0.3333, 0.5, 0.1735], ["Si", 0.5, 0.8333, 0.1735], ["Si", 0.5, 0.3333, 0.1735], ["Si", 0.6667, 0.6667, 0.1735], ["Si", 0.8333, 0.0, 0.1735], ["Si", 0.6667, 0.1667, 0.1735], ["Si", 0.8333, 0.5, 0.1735], ["Si", 0.0, 0.8333, 0.1735], ["Si", 0.0, 0.3333, 0.1735], ["C", 1.0, 0.5, 0.1878], ["C", 0.1667, 0.8333, 0.1878], ["C", 0.0, 0.0, 0.1878], ["C", 0.1667, 0.3333, 0.1878], ["C", 0.3333, 0.6667, 0.1878], ["C", 0.3333, 0.1667, 0.1878], ["C", 0.5, 0.5, 0.1878], ["C", 0.6667, 0.8333, 0.1878], ["C", 0.5, 1.0, 0.1878], ["C", 0.6667, 0.3333, 0.1878], ["C", 0.8333, 0.6667, 0.1878], ["C", 0.8333, 0.1667, 0.1878], ["Si", 1.0, 0.5, 0.2313], ["Si", 0.1667, 0.8333, 0.2313], ["Si", 0.0, 0.0, 0.2313], ["Si", 0.1667, 0.3333, 0.2313], ["Si", 0.3333, 0.6667, 0.2313], ["Si", 0.3333, 0.1667, 0.2313], ["Si", 0.5, 0.5, 0.2313], ["Si", 0.6667, 0.8333, 0.2313], ["Si", 0.5, 1.0, 0.2313], ["Si", 0.6667, 0.3333, 0.2313], ["Si", 0.8333, 0.6667, 0.2313], ["Si", 0.8333, 0.1667, 0.2313], ["C", 0.1667, 0.6667, 0.2458], ["C", 0.3333, 0.0, 0.2458], ["C", 0.1667, 0.1667, 0.2458], ["C", 0.3333, 0.5, 0.2458], ["C", 0.5, 0.8333, 0.2458], ["C", 0.5, 0.3333, 0.2458], ["C", 0.6667, 0.6667, 0.2458], ["C", 0.8333, 0.0, 0.2458], ["C", 0.6667, 0.1667, 0.2458], ["C", 0.8333, 0.5, 0.2458], ["C", 0.0, 0.8333, 0.2458], ["C", 0.0, 0.3333, 0.2458], ["H", 0.1667, 0.6667, 0.2703], ["H", 0.3333, 0.0, 0.2703], ["H", 0.1667, 0.1667, 0.2703], ["H", 0.3333, 0.5, 0.2703], ["H", 0.5, 0.8333, 0.2703], ["H", 0.5, 0.3333, 0.2703], ["H", 0.6667, 0.6667, 0.2703], ["H", 0.8333, 0.0, 0.2703], ["H", 0.6667, 0.1667, 0.2703], ["H", 0.8333, 0.5, 0.2703], ["H", 0.0, 0.8333, 0.2703], ["H", 0.0, 0.3333, 0.2703], ["O", 0.815, 0.8015, 0.9141], ["O", 0.3768, 0.5062, 0.7884], ["N", 0.8606, 0.3299, 0.7273], ["Hf", 0.5442, 0.2687, 0.8697], ["O", 0.1941, 0.8857, 0.7885], ["O", 0.5329, 0.0955, 0.7849], ["O", 0.6786, 0.3614, 0.9618], ["Hf", 0.2411, 0.5477, 0.7641], ["N", 0.0811, 0.5644, 0.7856], ["O", 0.7487, 0.2999, 0.8552], ["N", 0.4379, 0.6191, 0.8471], ["N", 0.6863, 0.7234, 0.7949], ["Hf", 0.8675, 0.4761, 0.7598], ["O", 0.0878, 0.522, 0.851], ["N", 0.1655, 0.849, 0.9553], ["O", 0.1898, 0.5268, 0.7177], ["O", 0.8328, 0.6589, 0.6651], ["N", 0.9894, 0.1676, 0.7163], ["O", 0.8244, 0.3229, 0.7944], ["Hf", 0.8216, 0.9684, 0.6983], ["O", 0.8428, 0.1614, 0.9606], ["Hf", 0.6815, 0.1294, 0.82], ["Ga", 0.5072, 0.7151, 0.807], ["O", 0.6848, 0.8424, 0.6657], ["N", 0.5098, 0.1562, 0.7282], ["Hf", 0.8446, 0.9648, 0.8093], ["Ga", 0.1092, 0.7069, 0.8143], ["O", 0.0005, 0.4533, 0.9068], ["O", 0.0146, 0.0095, 0.7788], ["Ga", 0.004, 0.3476, 0.6969], ["Ga", 0.2854, 0.0355, 0.8207], ["O", 0.9128, 0.635, 0.8361], ["Hf", 0.1322, 0.6567, 0.9305], ["O", 0.2992, 0.678, 0.9044], ["Ga", 0.26, 0.5322, 0.8733], ["O", 0.3127, 0.1539, 0.6677], ["Hf", 0.3861, 0.5367, 0.6971], ["O", 0.4128, 0.7648, 0.7776], ["Ga", 0.5327, 0.1915, 0.9466], ["O", 0.0381, 0.6917, 0.7243], ["O", 0.3154, 0.6759, 0.9633], ["Hf", 0.632, 0.7791, 0.8685], ["Hf", 0.0552, 0.8643, 0.7554], ["O", 0.6229, 0.908, 0.8321], ["Hf", 0.8987, 0.5001, 0.8747], ["O", 0.192, 0.8443, 0.845], ["Hf", 0.7973, 0.9719, 0.9332], ["O", 0.0131, 0.4981, 0.9626], ["O", 0.971, 0.9815, 0.9613], ["Hf", 0.6877, 0.5776, 0.9292], ["O", 0.8307, 0.8388, 0.8511], ["O", 0.8429, 0.6728, 0.9625], ["O", 0.6592, 0.4365, 0.7769], ["Ga", 0.7422, 0.5898, 0.8119], ["O", 0.5277, 0.6582, 0.7285], ["O", 0.1759, 0.3422, 0.6675], ["O", 0.602, 0.4545, 0.8391], ["Hf", 0.6731, 0.1892, 0.6982], ["Ga", 0.5006, 0.2416, 0.7673], ["Ga", 0.9937, 0.8409, 0.9345], ["O", 0.343, 0.8411, 0.7223], ["N", 0.6448, 0.8308, 0.9624], ["Ga", 0.267, 0.0349, 0.9287], ["N", 0.1569, 0.826, 0.671], ["N", 0.1656, 0.3325, 0.9634], ["O", 0.8371, 0.1773, 0.6674], ["O", 0.8907, 0.6779, 0.7746], ["Hf", 0.024, 0.8487, 0.8666], ["N", 0.3489, 0.191, 0.9575], ["Hf", 0.0161, 0.3578, 0.8171], ["O", 0.6175, 0.8898, 0.9042], ["Ga", 0.9774, 0.7789, 0.6927], ["N", 0.9962, 0.6957, 0.9016], ["N", 0.09, 0.3178, 0.7748], ["N", 0.867, 0.8286, 0.7227], ["O", 0.7257, 0.5158, 0.7232], ["Hf", 0.5318, 0.9568, 0.7539], ["Ga", 0.3217, 0.3546, 0.9404], ["Hf", 0.1738, 0.1836, 0.699], ["O", 0.3153, 0.354, 0.7219], ["O", 0.1856, 0.3423, 0.8388], ["Ga", 0.6689, 0.4994, 0.6841], ["O", 0.3547, 0.2668, 0.8642], ["Ga", 0.1724, 0.2024, 0.7795], ["O", 0.942, 0.1366, 0.9034], ["Hf", 0.698, 0.6621, 0.7486], ["O", 0.6992, 0.4416, 0.8991], ["N", 0.3429, 0.2162, 0.7941], ["Hf", 0.3982, 0.4121, 0.8278], ["Hf", 0.022, 0.3115, 0.9322], ["O", 0.114, 0.0394, 0.8392], ["O", 0.0205, 0.4982, 0.669], ["N", 0.5084, 0.036, 0.6686], ["Hf", 0.477, 0.7067, 0.9339], ["O", 0.4604, 0.1347, 0.9076], ["N", 0.8934, 0.1508, 0.8317], ["Hf", 0.348, 0.0052, 0.6979], ["O", 0.5532, 0.6161, 0.9018], ["O", 0.5113, 0.0213, 0.9619], ["Ga", 0.8979, 0.1936, 0.7537], ["O", 0.9986, 0.0049, 0.6673], ["O", 0.477, 0.1054, 0.8397], ["Ga", 0.1848, 0.6851, 0.6965], ["O", 0.1816, 0.0222, 0.7234], ["N", 0.1196, 0.0039, 0.9015], ["O", 0.3302, 0.6624, 0.668], ["N", 0.7424, 0.0315, 0.7766], ["O", 0.682, 0.3455, 0.6663], ["N", 0.511, 0.5016, 0.6675], ["Hf", 0.1249, 0.1836, 0.8742], ["N", 0.2194, 0.3704, 0.9031], ["O", 0.6703, 0.0083, 0.7168], ["N", 0.4987, 0.5202, 0.957]]}, "structure_after_r2scan": {"lattice_angstrom": [[9.228, 5.328, 0.0], [-9.228, 5.328, 0.0], [0.0, 0.0, 43.548]], "sites_fractional": [["Si", 0.0039, 0.4972, 0.6309], ["Si", 0.1651, 0.8295, 0.631], ["Si", 0.9992, 0.9991, 0.6291], ["Si", 0.1689, 0.3331, 0.6292], ["Si", 0.3348, 0.6664, 0.6299], ["Si", 0.3313, 0.1615, 0.6299], ["Si", 0.5016, 0.4974, 0.6287], ["Si", 0.668, 0.8318, 0.6288], ["Si", 0.5014, 0.0029, 0.6308], ["Si", 0.6688, 0.3303, 0.628], ["Si", 0.8332, 0.664, 0.6271], ["Si", 0.8339, 0.1657, 0.6291], ["C", 0.1672, 0.6649, 0.6158], ["C", 0.3313, 0.9964, 0.6154], ["C", 0.167, 0.1657, 0.6153], ["C", 0.3347, 0.4997, 0.6152], ["C", 0.5006, 0.8335, 0.6159], ["C", 0.4998, 0.3287, 0.6152], ["C", 0.6673, 0.6647, 0.614], ["C", 0.8343, 0.9999, 0.6147], ["C", 0.6688, 0.1657, 0.6144], ["C", 0.8367, 0.498, 0.615], ["C", 0.0004, 0.8325, 0.6154], ["C", 0.0017, 0.332, 0.6154], ["Si", 0.1667, 0.6664, 0.572], ["Si", 0.3327, 0.999, 0.572], ["Si", 0.1666, 0.1665, 0.5717], ["Si", 0.3335, 0.5001, 0.5716], ["Si", 0.4997, 0.8335, 0.5721], ["Si", 0.4996, 0.3319, 0.5716], ["Si", 0.6665, 0.6663, 0.5711], ["Si", 0.8335, 0.0002, 0.5715], ["Si", 0.6668, 0.1662, 0.5714], ["Si", 0.8344, 0.4994, 0.5715], ["Si", 0.0004, 0.8335, 0.5716], ["Si", 0.0002, 0.3332, 0.5717], ["C", 0.1667, 0.5, 0.5571], ["C", 0.3333, 0.8333, 0.5571], ["C", 0.1667, 1.0, 0.5571], ["C", 0.3333, 0.3333, 0.5571], ["C", 0.5, 0.6667, 0.5571], ["C", 0.5, 0.1667, 0.5571], ["C", 0.6667, 0.5, 0.5571], ["C", 0.8333, 0.8333, 0.5571], ["C", 0.6667, 1.0, 0.5571], ["C", 0.8333, 0.3333, 0.5571], ["C", 0.0, 0.6667, 0.5571], ["C", 0.0, 0.1667, 0.5571], ["Si", 0.1667, 0.5, 0.5137], ["Si", 0.3333, 0.8333, 0.5137], ["Si", 0.1667, 1.0, 0.5137], ["Si", 0.3333, 0.3333, 0.5137], ["Si", 0.5, 0.6667, 0.5137], ["Si", 0.5, 0.1667, 0.5137], ["Si", 0.6667, 0.5, 0.5137], ["Si", 0.8333, 0.8333, 0.5137], ["Si", 0.6667, 1.0, 0.5137], ["Si", 0.8333, 0.3333, 0.5137], ["Si", 0.0, 0.6667, 0.5137], ["Si", 0.0, 0.1667, 0.5137], ["C", 0.1667, 0.6667, 0.4992], ["C", 0.3333, 0.0, 0.4992], ["C", 0.1667, 0.1667, 0.4992], ["C", 0.3333, 0.5, 0.4992], ["C", 0.5, 0.8333, 0.4992], ["C", 0.5, 0.3333, 0.4992], ["C", 0.6667, 0.6667, 0.4992], ["C", 0.8333, 0.0, 0.4992], ["C", 0.6667, 0.1667, 0.4992], ["C", 0.8333, 0.5, 0.4992], ["C", 0.0, 0.8333, 0.4992], ["C", 0.0, 0.3333, 0.4992], ["Si", 0.1667, 0.6667, 0.4558], ["Si", 0.3333, 0.0, 0.4558], ["Si", 0.1667, 0.1667, 0.4558], ["Si", 0.3333, 0.5, 0.4558], ["Si", 0.5, 0.8333, 0.4558], ["Si", 0.5, 0.3333, 0.4558], ["Si", 0.6667, 0.6667, 0.4558], ["Si", 0.8333, 0.0, 0.4558], ["Si", 0.6667, 0.1667, 0.4558], ["Si", 0.8333, 0.5, 0.4558], ["Si", 0.0, 0.8333, 0.4558], ["Si", 0.0, 0.3333, 0.4558], ["C", 1.0, 0.5, 0.4415], ["C", 0.1667, 0.8333, 0.4415], ["C", 0.0, 0.0, 0.4415], ["C", 0.1667, 0.3333, 0.4415], ["C", 0.3333, 0.6667, 0.4415], ["C", 0.3333, 0.1667, 0.4415], ["C", 0.5, 0.5, 0.4415], ["C", 0.6667, 0.8333, 0.4415], ["C", 0.5, 1.0, 0.4415], ["C", 0.6667, 0.3333, 0.4415], ["C", 0.8333, 0.6667, 0.4415], ["C", 0.8333, 0.1667, 0.4415], ["Si", 1.0, 0.5, 0.398], ["Si", 0.1667, 0.8333, 0.398], ["Si", 0.0, 0.0, 0.398], ["Si", 0.1667, 0.3333, 0.398], ["Si", 0.3333, 0.6667, 0.398], ["Si", 0.3333, 0.1667, 0.398], ["Si", 0.5, 0.5, 0.398], ["Si", 0.6667, 0.8333, 0.398], ["Si", 0.5, 1.0, 0.398], ["Si", 0.6667, 0.3333, 0.398], ["Si", 0.8333, 0.6667, 0.398], ["Si", 0.8333, 0.1667, 0.398], ["C", 0.1667, 0.6667, 0.3835], ["C", 0.3333, 0.0, 0.3835], ["C", 0.1667, 0.1667, 0.3835], ["C", 0.3333, 0.5, 0.3835], ["C", 0.5, 0.8333, 0.3835], ["C", 0.5, 0.3333, 0.3835], ["C", 0.6667, 0.6667, 0.3835], ["C", 0.8333, 0.0, 0.3835], ["C", 0.6667, 0.1667, 0.3835], ["C", 0.8333, 0.5, 0.3835], ["C", 0.0, 0.8333, 0.3835], ["C", 0.0, 0.3333, 0.3835], ["H", 0.1667, 0.6667, 0.359], ["H", 0.3333, 0.0, 0.359], ["H", 0.1667, 0.1667, 0.359], ["H", 0.3333, 0.5, 0.359], ["H", 0.5, 0.8333, 0.359], ["H", 0.5, 0.3333, 0.359], ["H", 0.6667, 0.6667, 0.359], ["H", 0.8333, 0.0, 0.359], ["H", 0.6667, 0.1667, 0.359], ["H", 0.8333, 0.5, 0.359], ["H", 0.0, 0.8333, 0.359], ["H", 0.0, 0.3333, 0.359], ["Si", 0.0013, 0.4991, 0.0007], ["Si", 0.167, 0.8375, 0.9971], ["Si", 0.9935, 0.9966, 0.9994], ["Si", 0.1654, 0.3333, 0.0014], ["Si", 0.3286, 0.6685, 0.0013], ["Si", 0.3315, 0.169, 0.9985], ["Si", 0.4983, 0.5035, 0.9984], ["Si", 0.6601, 0.8314, 0.001], ["Si", 0.5011, 0.0024, 0.9998], ["Si", 0.6697, 0.3411, 0.0004], ["Si", 0.8347, 0.6681, 0.0009], ["Si", 0.8334, 0.1653, 0.9995], ["C", 0.1637, 0.6701, 0.0142], ["C", 0.3326, 0.0021, 0.013], ["C", 0.1636, 0.1633, 0.0139], ["C", 0.3333, 0.5029, 0.0147], ["C", 0.4962, 0.8349, 0.0152], ["C", 0.4987, 0.3359, 0.0135], ["C", 0.6663, 0.6663, 0.0142], ["C", 0.8301, 0.9991, 0.0145], ["C", 0.6686, 0.171, 0.0135], ["C", 0.8355, 0.5023, 0.0146], ["C", 0.001, 0.8349, 0.0137], ["C", 0.9975, 0.3318, 0.0149], ["Si", 0.166, 0.6679, 0.0577], ["Si", 0.3325, 0.9999, 0.057], ["Si", 0.1661, 0.1652, 0.0575], ["Si", 0.3339, 0.5007, 0.0578], ["Si", 0.4991, 0.8337, 0.058], ["Si", 0.4993, 0.3338, 0.0573], ["Si", 0.6661, 0.666, 0.0577], ["Si", 0.833, 0.0, 0.0578], ["Si", 0.6674, 0.1675, 0.0574], ["Si", 0.8336, 0.5001, 0.058], ["Si", 0.0008, 0.8338, 0.0574], ["Si", 0.9991, 0.3326, 0.058], ["C", 0.1667, 0.5, 0.0721], ["C", 0.3333, 0.8333, 0.0721], ["C", 0.1667, 1.0, 0.0721], ["C", 0.3333, 0.3333, 0.0721], ["C", 0.5, 0.6667, 0.0721], ["C", 0.5, 0.1667, 0.0721], ["C", 0.6667, 0.5, 0.0721], ["C", 0.8333, 0.8333, 0.0721], ["C", 0.6667, 1.0, 0.0721], ["C", 0.8333, 0.3333, 0.0721], ["C", 0.0, 0.6667, 0.0721], ["C", 0.0, 0.1667, 0.0721], ["Si", 0.1667, 0.5, 0.1156], ["Si", 0.3333, 0.8333, 0.1156], ["Si", 0.1667, 1.0, 0.1156], ["Si", 0.3333, 0.3333, 0.1156], ["Si", 0.5, 0.6667, 0.1156], ["Si", 0.5, 0.1667, 0.1156], ["Si", 0.6667, 0.5, 0.1156], ["Si", 0.8333, 0.8333, 0.1156], ["Si", 0.6667, 1.0, 0.1156], ["Si", 0.8333, 0.3333, 0.1156], ["Si", 0.0, 0.6667, 0.1156], ["Si", 0.0, 0.1667, 0.1156], ["C", 0.1667, 0.6667, 0.1301], ["C", 0.3333, 0.0, 0.1301], ["C", 0.1667, 0.1667, 0.1301], ["C", 0.3333, 0.5, 0.1301], ["C", 0.5, 0.8333, 0.1301], ["C", 0.5, 0.3333, 0.1301], ["C", 0.6667, 0.6667, 0.1301], ["C", 0.8333, 0.0, 0.1301], ["C", 0.6667, 0.1667, 0.1301], ["C", 0.8333, 0.5, 0.1301], ["C", 0.0, 0.8333, 0.1301], ["C", 0.0, 0.3333, 0.1301], ["Si", 0.1667, 0.6667, 0.1735], ["Si", 0.3333, 0.0, 0.1735], ["Si", 0.1667, 0.1667, 0.1735], ["Si", 0.3333, 0.5, 0.1735], ["Si", 0.5, 0.8333, 0.1735], ["Si", 0.5, 0.3333, 0.1735], ["Si", 0.6667, 0.6667, 0.1735], ["Si", 0.8333, 0.0, 0.1735], ["Si", 0.6667, 0.1667, 0.1735], ["Si", 0.8333, 0.5, 0.1735], ["Si", 0.0, 0.8333, 0.1735], ["Si", 0.0, 0.3333, 0.1735], ["C", 1.0, 0.5, 0.1878], ["C", 0.1667, 0.8333, 0.1878], ["C", 0.0, 0.0, 0.1878], ["C", 0.1667, 0.3333, 0.1878], ["C", 0.3333, 0.6667, 0.1878], ["C", 0.3333, 0.1667, 0.1878], ["C", 0.5, 0.5, 0.1878], ["C", 0.6667, 0.8333, 0.1878], ["C", 0.5, 1.0, 0.1878], ["C", 0.6667, 0.3333, 0.1878], ["C", 0.8333, 0.6667, 0.1878], ["C", 0.8333, 0.1667, 0.1878], ["Si", 1.0, 0.5, 0.2313], ["Si", 0.1667, 0.8333, 0.2313], ["Si", 0.0, 0.0, 0.2313], ["Si", 0.1667, 0.3333, 0.2313], ["Si", 0.3333, 0.6667, 0.2313], ["Si", 0.3333, 0.1667, 0.2313], ["Si", 0.5, 0.5, 0.2313], ["Si", 0.6667, 0.8333, 0.2313], ["Si", 0.5, 1.0, 0.2313], ["Si", 0.6667, 0.3333, 0.2313], ["Si", 0.8333, 0.6667, 0.2313], ["Si", 0.8333, 0.1667, 0.2313], ["C", 0.1667, 0.6667, 0.2458], ["C", 0.3333, 0.0, 0.2458], ["C", 0.1667, 0.1667, 0.2458], ["C", 0.3333, 0.5, 0.2458], ["C", 0.5, 0.8333, 0.2458], ["C", 0.5, 0.3333, 0.2458], ["C", 0.6667, 0.6667, 0.2458], ["C", 0.8333, 0.0, 0.2458], ["C", 0.6667, 0.1667, 0.2458], ["C", 0.8333, 0.5, 0.2458], ["C", 0.0, 0.8333, 0.2458], ["C", 0.0, 0.3333, 0.2458], ["H", 0.1667, 0.6667, 0.2703], ["H", 0.3333, 0.0, 0.2703], ["H", 0.1667, 0.1667, 0.2703], ["H", 0.3333, 0.5, 0.2703], ["H", 0.5, 0.8333, 0.2703], ["H", 0.5, 0.3333, 0.2703], ["H", 0.6667, 0.6667, 0.2703], ["H", 0.8333, 0.0, 0.2703], ["H", 0.6667, 0.1667, 0.2703], ["H", 0.8333, 0.5, 0.2703], ["H", 0.0, 0.8333, 0.2703], ["H", 0.0, 0.3333, 0.2703], ["O", 0.8096, 0.7876, 0.9154], ["O", 0.3749, 0.4874, 0.7886], ["N", 0.8588, 0.3175, 0.728], ["Hf", 0.5417, 0.2531, 0.87], ["O", 0.1915, 0.8675, 0.7885], ["O", 0.5243, 0.0714, 0.7859], ["O", 0.6739, 0.3571, 0.9618], ["Hf", 0.2375, 0.5253, 0.7639], ["N", 0.0787, 0.5445, 0.786], ["O", 0.7457, 0.2813, 0.8557], ["N", 0.4336, 0.6009, 0.8474], ["N", 0.6811, 0.704, 0.7956], ["Hf", 0.8636, 0.4568, 0.7614], ["O", 0.085, 0.5015, 0.8517], ["N", 0.1616, 0.8398, 0.9556], ["O", 0.1849, 0.5153, 0.7177], ["O", 0.828, 0.6504, 0.6654], ["N", 0.9861, 0.1563, 0.7162], ["O", 0.821, 0.3008, 0.7949], ["Hf", 0.8192, 0.9573, 0.6982], ["O", 0.842, 0.1545, 0.9607], ["Hf", 0.6767, 0.1103, 0.8206], ["Ga", 0.5008, 0.6946, 0.8072], ["O", 0.6818, 0.8354, 0.6657], ["N", 0.5076, 0.1394, 0.729], ["Hf", 0.8386, 0.9453, 0.8092], ["Ga", 0.1109, 0.6895, 0.8141], ["O", 0.9991, 0.4417, 0.9076], ["O", 0.0087, 0.9878, 0.7793], ["Ga", 0.002, 0.3379, 0.6969], ["Ga", 0.2859, 0.0169, 0.8208], ["O", 0.9106, 0.6167, 0.8363], ["Hf", 0.1307, 0.6456, 0.9309], ["O", 0.2957, 0.6595, 0.9049], ["Ga", 0.2592, 0.5174, 0.8734], ["O", 0.3114, 0.1475, 0.6679], ["Hf", 0.3837, 0.5305, 0.6969], ["O", 0.4076, 0.7455, 0.7776], ["Ga", 0.5297, 0.1852, 0.9468], ["O", 0.0355, 0.6801, 0.724], ["O", 0.317, 0.6725, 0.9635], ["Hf", 0.6302, 0.7609, 0.8685], ["Hf", 0.0544, 0.8479, 0.7553], ["O", 0.6214, 0.8903, 0.8323], ["Hf", 0.8952, 0.4829, 0.875], ["O", 0.1923, 0.8243, 0.8452], ["Hf", 0.7923, 0.9595, 0.9331], ["O", 0.0109, 0.4928, 0.9631], ["O", 0.9673, 0.9733, 0.9614], ["Hf", 0.6862, 0.5624, 0.9296], ["O", 0.83, 0.8212, 0.8517], ["O", 0.8403, 0.6643, 0.963], ["O", 0.658, 0.415, 0.7783], ["Ga", 0.7382, 0.5718, 0.8121], ["O", 0.5262, 0.6488, 0.7287], ["O", 0.1736, 0.3355, 0.6678], ["O", 0.5983, 0.437, 0.8396], ["Hf", 0.672, 0.1796, 0.6983], ["Ga", 0.4973, 0.2222, 0.7681], ["Ga", 0.9904, 0.83, 0.9343], ["O", 0.3397, 0.8297, 0.722], ["N", 0.6388, 0.8236, 0.9625], ["Ga", 0.2643, 0.0226, 0.9288], ["N", 0.1538, 0.8184, 0.6712], ["N", 0.1664, 0.3296, 0.9633], ["O", 0.8352, 0.171, 0.6674], ["O", 0.8874, 0.6615, 0.7744], ["Hf", 0.0241, 0.8311, 0.8662], ["N", 0.3463, 0.1817, 0.9576], ["Hf", 0.013, 0.3376, 0.8176], ["O", 0.614, 0.8719, 0.9038], ["Ga", 0.974, 0.7672, 0.6928], ["N", 0.9927, 0.6807, 0.9018], ["N", 0.0867, 0.2973, 0.7751], ["N", 0.8644, 0.8159, 0.7227], ["O", 0.7129, 0.4979, 0.7236], ["Hf", 0.5259, 0.939, 0.7535], ["Ga", 0.3191, 0.3435, 0.9401], ["Hf", 0.1726, 0.1753, 0.6991], ["O", 0.3104, 0.3476, 0.7221], ["O", 0.1825, 0.3216, 0.8383], ["Ga", 0.6636, 0.4898, 0.6841], ["O", 0.3519, 0.2489, 0.8645], ["Ga", 0.1676, 0.1803, 0.7803], ["O", 0.9395, 0.1222, 0.9038], ["Hf", 0.6959, 0.6491, 0.7484], ["O", 0.6969, 0.4261, 0.8993], ["N", 0.3398, 0.1968, 0.7949], ["Hf", 0.3944, 0.3908, 0.8277], ["Hf", 0.02, 0.298, 0.9319], ["O", 0.1156, 0.0212, 0.8393], ["O", 0.0182, 0.4925, 0.6692], ["N", 0.5061, 0.0293, 0.669], ["Hf", 0.4748, 0.6922, 0.9341], ["O", 0.4581, 0.1228, 0.9081], ["N", 0.8922, 0.1308, 0.833], ["Hf", 0.3443, 0.9951, 0.6979], ["O", 0.5522, 0.5987, 0.902], ["O", 0.5104, 0.0174, 0.9624], ["Ga", 0.8951, 0.1775, 0.7537], ["O", 0.9972, 0.0009, 0.6674], ["O", 0.4747, 0.087, 0.8406], ["Ga", 0.1795, 0.6735, 0.696], ["O", 0.181, 0.0154, 0.7243], ["N", 0.1151, 0.9879, 0.9017], ["O", 0.3277, 0.6563, 0.6681], ["N", 0.7385, 0.0141, 0.7767], ["O", 0.68, 0.3379, 0.6666], ["N", 0.5071, 0.4946, 0.6677], ["Hf", 0.1177, 0.1642, 0.8738], ["N", 0.2161, 0.3531, 0.9026], ["O", 0.6686, 0.9976, 0.7169], ["N", 0.4966, 0.512, 0.9574]]}, "definitions": "The barrier for holes is the channel's valence edge less the insulator's, and that for electrons is the insulator's conduction edge less the channel's. By our own rule, the glass's valence edge passes over one filled level for every 20 anions, which in oxides usually puts it 0.2 to 0.7 eV under the highest, and with nitrogen can put it further. Its conduction edge passes over up to as many empty levels that are spread over fewer than ten atoms.", "run_times": ["r²SCAN and HSE06 on the channel's crystal (8 atoms): 8 s on 16 vCPUs (Intel Xeon).", "melt, quench and vibrations of the glass with PET-MAD, 6 runs (110 atoms): 937 to 1,235 s each on 4 vCPUs (Intel Xeon).", "r²SCAN relaxation of the glass in the DFT code, 6 runs (110 atoms): 159 to 661 s each on 16 vCPUs (AMD EPYC, Intel Xeon).", "levels of the glass in the DFT code, once with HSE06 and twice with dielectric-dependent PBE0, 6 runs (110 atoms): 504 to 989 s each on 16 vCPUs (AMD EPYC, Intel Xeon).", "melt and quench of the insulator on the channel with PET-MAD, 10 runs (281 atoms): 1,004 to 1,650 s each on 16 vCPUs (AMD EPYC).", "r²SCAN relaxation of the stack in the DFT code, 10 runs (377 atoms): 273 to 536 s each on 16 vCPUs (AMD EPYC, Intel Xeon)."]}